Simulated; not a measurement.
{"material": "amorphous SiO₂/largely crystalline HfO₂ with an oxide layer of 75% In and 25% La", "family": "dipole layers between amorphous silica and largely crystalline hafnia", "design": {"dopant": "La", "codopant": "In", "share": 75}, "added_cations_1e14_per_cm2": {"In": 5.44, "La": 1.81}, "method": "Learned potentials made this structure. NEP89 quenched the two films, and PET-MAD relaxed them, and then, with every mass set to 25 u, melted the middle of the stack at 5000 K, held it at 3200 K for 4.5 ps, cooled it to 1400 K in 9 ps and then to 100 K, and relaxed it. r²SCAN at 500 eV (PAW, Γ point, dipole correction) then relaxed it for up to 12 steps, towards 0.12 eV/Å. Atoms tagged 0 stayed where the potentials put them, and those tagged 2 moved as one body. The undoped stacks' and crystalline oxides' values were calculated beforehand in the DFT code, with the same PAW files. A threshold shift is the vacuum step of a blank, which is the same stack with a layer of HfO₂, less this stack's.", "check_against_measurements": "This method missed its check: for six elements, differences between mean shifts were 0.32 V off, where 0.25 was allowed and predicting no change gives 0.44. That supports a large change's direction, and not its size. The other quantities are unchecked. No measured shift was compared for In.", "limits": "There is no silicon channel, gate metal or fixed charge, and the layer was put at the interface by hand. The potentials have no explicit long-range electrostatics. PET-MAD's energies favour large dipoles more than r²SCAN's do, so it probably exaggerates differences between layers. The slab's free faces can set its gap. The melt's height is fixed by an assumed volume for each oxide, which the added thickness mostly repeats.", "note": "This is one small glass. Its step scatters from glass to glass by 0.6 to 1.2 V, depending on the layer, so only the mean of many is a prediction. A state's shares are as the DFT code divides it among the atoms, and another division would give other shares.", "zero_of_the_shifts": "The blank only adds HfO₂ to HfO₂, which should shift nothing, yet its vacuum step lies 0.26 ± 0.05 V from that of the stack with no layer, for an unknown cause. So the zero of these shifts is unsure by about that much, and those from the blank were mostly more negative than the measured ones. This layer's mean shift is negative from the blank and positive from the stack with no layer, so the calculation doesn't show which way it moves a threshold.", "threshold_shift_of_all_cells_V": {"mean": -0.252, "standard_error": 0.069, "cells": 127, "mean_from_the_stack_with_no_layer": 0.016}, "r2SCAN": {"vacuum_step_hafnia_less_silica_eV": -1.022, "slab_gap_eV": 3.52, "highest_filled_state_shares": {"O": 0.94, "Si": 0.06, "Hf": 0.0, "In": 0.0, "La": 0.0}, "lowest_empty_state_shares": {"O": 0.57, "Si": 0.03, "Hf": 0.08, "In": 0.31, "La": 0.01}, "threshold_shift_V": -0.208, "largest_force_left_eV_per_angstrom": 0.343, "dopants": {"In": {"effective_coordination_number": 4.61, "oxygen_bond_angstrom": 2.119, "share_of_its_oxygens_on_Si": 0.35, "share_of_its_oxygens_on_Hf": 0.61}, "La": {"effective_coordination_number": 5.25, "oxygen_bond_angstrom": 2.423, "share_of_its_oxygens_on_Si": 0.1, "share_of_its_oxygens_on_Hf": 0.7}}, "Si_O_Si_bridges": 43, "oxygens_on_one_Si": 10, "O_O_bonds": 0}, "structure_from_the_learned_potentials": {"cell_angstrom": [10.5, 10.5, 29.0], "elements": "O Si O O Si Si O O O O O Si O Si O Si O O Si O O O O Si Si O Si O Si O Si O O O Si Si O O Si O O O Si O Si O Si Si Si O O O Si Si O O O Si O O O O O O O Si O O O O O O O O O Hf Hf O O O O O O O O Hf O O O O O O O Hf O O O O O O Hf Hf O O O O Hf O Hf Hf O O O Hf Hf O O O O Hf O O O Hf O Hf O O O Hf Hf Hf O Hf O Hf O Hf Hf Hf Hf O O Hf In O O O O O O O La In In In O O In La In O O O", "tags": "10000011001001100010110110111100101010111001000100110000111000100000101021221112222212211222121221111221111112211112122111212222222222111122111111111111111111111111", "positions_angstrom": [[8.471, 9.271, 9.57], [5.124, 1.172, 6.168], [5.323, 3.706, 8.506], [8.865, 1.651, 5.87], [7.66, 2.62, 6.389], [10.136, 1.412, 6.841], [3.214, 5.414, 12.655], [3.949, 0.523, 10.253], [8.237, 4.099, 6.137], [4.528, 6.225, 8.512], [10.119, 9.782, 12.042], [8.641, 9.618, 7.997], [7.549, 8.554, 5.146], [5.199, 0.325, 14.181], [3.698, 1.545, 14.349], [0.167, 6.698, 8.532], [8.772, 8.165, 7.295], [3.753, 8.69, 8.973], [2.975, 10.076, 9.384], [9.89, 0.076, 7.719], [9.554, 4.198, 10.05], [4.402, 4.105, 15.694], [0.75, 8.021, 7.735], [6.552, 8.345, 13.249], [1.212, 9.917, 11.906], [2.434, 0.303, 8.031], [7.207, 8.782, 10.465], [7.685, 8.201, 11.959], [2.769, 4.362, 11.463], [3.389, 4.469, 9.977], [5.025, 7.752, 8.556], [9.002, 6.321, 5.327], [6.076, 1.984, 10.281], [10.246, 2.674, 7.869], [2.519, 2.021, 13.301], [6.013, 2.256, 8.702], [1.816, 0.663, 12.764], [3.163, 4.462, 7.108], [10.223, 2.829, 9.495], [1.199, 4.661, 11.265], [6.322, 10.041, 10.79], [3.552, 1.296, 5.787], [1.809, 5.321, 6.806], [1.236, 4.909, 16.288], [9.44, 5.14, 6.355], [1.423, 5.681, 8.359], [2.34, 0.419, 6.422], [10.278, 5.346, 11.014], [8.935, 7.883, 5.687], [7.305, 10.165, 7.273], [1.761, 9.738, 10.383], [1.609, 3.097, 14.134], [4.047, 4.688, 8.5], [1.264, 8.144, 6.186], [5.156, 1.198, 7.805], [0.493, 4.634, 6.086], [6.28, 7.776, 9.602], [5.33, 0.755, 11.05], [0.33, 1.772, 10.399], [9.471, 5.82, 7.833], [0.996, 1.225, 6.016], [10.416, 8.448, 5.283], [9.649, 5.874, 12.389], [2.024, 6.709, 5.94], [6.22, 2.295, 5.677], [6.49, 9.203, 6.225], [7.465, 2.416, 7.994], [5.609, 8.139, 7.08], [10.354, 6.758, 10.115], [2.268, 9.375, 5.899], [3.091, 2.878, 12.026], [5.518, 10.246, 5.49], [4.381, 5.017, 23.804], [2.354, 1.801, 16.791], [6.865, 10.266, 22.037], [8.34, 3.266, 23.423], [9.228, 6.594, 19.65], [5.63, 8.477, 20.134], [7.047, 7.358, 14.44], [1.615, 3.263, 22.038], [4.383, 8.515, 23.801], [6.862, 3.267, 22.041], [9.588, 3.275, 21.836], [4.383, 1.516, 23.801], [0.477, 10.296, 18.259], [5.75, 5.017, 22.331], [4.34, 10.268, 21.844], [5.076, 7.51, 17.731], [5.164, 2.834, 17.96], [1.615, 6.763, 22.04], [1.941, 1.511, 23.851], [9.635, 1.518, 23.79], [8.309, 8.563, 19.73], [0.502, 5.014, 22.323], [6.542, 9.832, 13.865], [7.195, 8.518, 23.852], [1.94, 5.011, 23.853], [0.198, 1.502, 20.234], [3.064, 8.562, 20.111], [5.499, 1.492, 20.287], [1.484, 1.782, 18.533], [0.505, 8.512, 22.32], [4.337, 6.768, 21.845], [2.519, 3.689, 18.962], [8.159, 4.853, 19.429], [0.035, 6.906, 18.154], [3.646, 8.449, 16.321], [4.223, 9.606, 14.846], [6.827, 8.573, 18.341], [0.505, 1.512, 22.32], [7.196, 1.515, 23.851], [5.899, 10.327, 18.117], [9.857, 8.129, 14.786], [9.55, 10.238, 19.774], [4.309, 3.079, 19.738], [1.941, 8.514, 23.851], [5.129, 0.916, 12.616], [6.864, 6.766, 22.041], [1.618, 10.264, 22.035], [1.608, 8.476, 18.656], [0.31, 8.527, 20.224], [2.65, 6.602, 18.482], [9.634, 5.019, 23.797], [1.218, 5.107, 18.269], [9.635, 8.515, 23.792], [8.341, 6.764, 23.424], [4.335, 3.272, 21.846], [9.588, 6.767, 21.836], [7.193, 5.016, 23.854], [3.086, 3.262, 23.43], [8.342, 10.265, 23.421], [5.752, 1.516, 22.33], [9.591, 10.267, 21.836], [3.088, 10.262, 23.427], [3.048, 1.315, 19.694], [4.21, 2.271, 16.253], [8.171, 9.233, 16.864], [4.261, 6.947, 19.675], [3.087, 6.762, 23.43], [5.753, 8.517, 22.329], [4.406, 10.279, 19.63], [5.086, 5.048, 19.971], [0.254, 5.202, 20.143], [8.434, 7.207, 15.829], [7.553, 0.898, 16.923], [5.834, 1.176, 15.483], [5.213, 7.938, 12.477], [8.344, 1.133, 19.035], [0.07, 3.261, 18.093], [1.652, 8.463, 12.651], [7.767, 6.83, 17.803], [3.293, 9.675, 17.958], [9.966, 3.348, 15.672], [10.443, 9.746, 16.05], [9.11, 3.044, 19.673], [2.713, 4.88, 14.81], [8.585, 5.282, 15.759], [1.622, 8.575, 16.49], [3.379, 7.502, 13.072], [6.685, 4.682, 17.36], [9.852, 7.894, 12.689], [9.544, 1.015, 15.871], [7.873, 2.936, 16.88], [3.366, 6.882, 15.059]]}, "structure_after_r2SCAN": {"cell_angstrom": [10.5, 10.5, 29.0], "elements": "O Si O O Si Si O O O O O Si O Si O Si O O Si O O O O Si Si O Si O Si O Si O O O Si Si O O Si O O O Si O Si O Si Si Si O O O Si Si O O O Si O O O O O O O Si O O O O O O O O O Hf Hf O O O O O O O O Hf O O O O O O O Hf O O O O O O Hf Hf O O O O Hf O Hf Hf O O O Hf Hf O O O O Hf O O O Hf O Hf O O O Hf Hf Hf O Hf O Hf O Hf Hf Hf Hf O O Hf In O O O O O O O La In In In O O In La In O O O", "tags": "10000011001001100010110110111100101010111001000100110000111000100000101021221112222212211222121221111221111112211112122111212222222222111122111111111111111111111111", "positions_angstrom": [[8.415, 9.257, 9.558], [5.124, 1.172, 6.168], [5.323, 3.706, 8.506], [8.865, 1.651, 5.87], [7.66, 2.62, 6.389], [10.136, 1.412, 6.841], [2.718, 5.313, 12.426], [3.856, 0.472, 10.277], [8.237, 4.099, 6.137], [4.528, 6.225, 8.512], [9.88, 9.52, 11.825], [8.641, 9.618, 7.997], [7.549, 8.554, 5.146], [4.893, 0.098, 13.972], [3.279, 1.291, 14.056], [0.167, 6.698, 8.532], [8.772, 8.165, 7.295], [3.753, 8.69, 8.973], [2.92, 10.033, 9.363], [9.89, 0.076, 7.719], [9.154, 4.166, 9.933], [3.907, 3.882, 15.345], [0.75, 8.021, 7.735], [6.378, 8.085, 13.196], [0.952, 9.725, 11.695], [2.434, 0.303, 8.031], [7.171, 8.738, 10.459], [7.557, 8.052, 11.929], [2.493, 4.197, 11.256], [3.328, 4.414, 9.911], [5.025, 7.752, 8.556], [9.002, 6.321, 5.327], [6.052, 1.923, 10.26], [10.246, 2.674, 7.869], [2.147, 1.867, 13.034], [6.013, 2.256, 8.702], [1.421, 0.547, 12.484], [3.163, 4.462, 7.108], [9.784, 2.744, 9.451], [0.929, 4.274, 10.822], [6.216, 9.95, 10.787], [3.552, 1.296, 5.787], [1.809, 5.321, 6.806], [0.691, 4.761, 15.882], [9.44, 5.14, 6.355], [1.423, 5.681, 8.359], [2.34, 0.419, 6.422], [10.083, 5.17, 10.859], [8.935, 7.883, 5.687], [7.305, 10.165, 7.273], [1.615, 9.652, 10.214], [1.206, 2.939, 13.813], [4.047, 4.688, 8.5], [1.264, 8.144, 6.186], [5.156, 1.198, 7.805], [0.493, 4.634, 6.086], [6.282, 7.73, 9.571], [5.274, 0.707, 11.007], [-0.555, 1.548, 10.375], [9.471, 5.82, 7.833], [0.996, 1.225, 6.016], [10.416, 8.448, 5.283], [9.617, 5.611, 12.319], [2.024, 6.709, 5.94], [6.22, 2.295, 5.677], [6.49, 9.203, 6.225], [7.465, 2.416, 7.994], [5.609, 8.139, 7.08], [10.284, 6.665, 10.106], [2.268, 9.375, 5.899], [2.834, 2.722, 11.817], [5.518, 10.246, 5.49], [3.783, 4.812, 23.388], [1.774, 1.588, 16.401], [6.268, 10.06, 21.621], [7.742, 3.061, 23.007], [8.617, 6.377, 19.271], [5.05, 8.27, 19.747], [6.86, 7.167, 14.424], [1.018, 3.058, 21.622], [3.785, 8.31, 23.385], [6.265, 3.062, 21.625], [8.99, 3.069, 21.42], [3.786, 1.31, 23.385], [-0.037, 10.118, 17.864], [5.153, 4.812, 21.915], [3.743, 10.063, 21.428], [4.504, 7.316, 17.383], [4.649, 2.657, 17.589], [1.018, 6.557, 21.624], [1.343, 1.306, 23.435], [9.038, 1.313, 23.374], [7.708, 8.339, 19.446], [-0.096, 4.808, 21.907], [6.232, 9.598, 13.749], [6.597, 8.312, 23.436], [1.342, 4.805, 23.437], [-0.381, 1.281, 19.816], [2.501, 8.373, 19.712], [4.941, 1.301, 19.874], [0.934, 1.606, 18.167], [-0.093, 8.307, 21.904], [3.739, 6.563, 21.429], [1.97, 3.514, 18.529], [7.58, 4.637, 19.067], [-0.676, 6.703, 17.615], [3.208, 8.301, 16.0], [3.836, 9.362, 14.436], [6.284, 8.368, 18.007], [-0.092, 1.307, 21.904], [6.598, 1.31, 23.435], [5.346, 10.095, 17.74], [9.537, 7.974, 14.589], [8.975, 9.99, 19.344], [3.754, 2.902, 19.335], [1.343, 8.309, 23.435], [5.089, 0.938, 12.561], [6.267, 6.56, 21.625], [1.02, 10.058, 21.619], [1.093, 8.304, 18.267], [-0.269, 8.292, 19.776], [2.036, 6.402, 18.131], [9.036, 4.813, 23.381], [0.638, 4.904, 17.863], [9.038, 8.309, 23.376], [7.744, 6.559, 23.008], [3.738, 3.066, 21.43], [8.99, 6.562, 21.42], [6.596, 4.81, 23.438], [2.488, 3.057, 23.014], [7.744, 10.059, 23.005], [5.155, 1.31, 21.914], [8.994, 10.061, 21.42], [2.49, 10.057, 23.011], [2.498, 1.152, 19.31], [3.655, 2.061, 15.932], [7.822, 9.067, 16.745], [3.685, 6.735, 19.279], [2.49, 6.557, 23.014], [5.156, 8.311, 21.913], [3.863, 10.101, 19.246], [4.512, 4.859, 19.584], [-0.312, 5.057, 19.709], [8.324, 6.954, 15.826], [7.09, 0.682, 16.587], [5.344, 0.943, 15.314], [5.104, 7.57, 12.364], [7.769, 0.914, 18.662], [-0.486, 3.074, 17.693], [1.464, 8.312, 12.446], [7.155, 6.593, 17.526], [2.758, 9.548, 17.592], [9.473, 3.126, 15.226], [10.08, 9.67, 15.687], [8.508, 2.824, 19.235], [2.23, 4.752, 14.51], [8.215, 5.057, 15.534], [1.19, 8.387, 16.133], [3.204, 7.375, 12.858], [6.14, 4.474, 16.842], [9.704, 7.654, 12.562], [9.034, 0.838, 15.456], [7.388, 2.727, 16.506], [2.98, 6.698, 14.811]]}, "run_times": ["melt and quench of 2 cells with the learned potential PET-MAD, 64 runs (164 atoms): 2,007 to 5,425 s each on 4 vCPUs (AMD EPYC, Intel Xeon).", "r²SCAN relaxation, 127 runs (164 atoms): 134 to 1,088 s each on 16 vCPUs (AMD EPYC, Intel Xeon).", "HSE06 single point, 4 runs (164 atoms): 428 to 749 s each on 16 vCPUs (AMD EPYC)."]}